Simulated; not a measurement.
{"formula": "Li2Nb2SeS3", "space_group": "P3m1", "property": "Bader charges", "method": {"name": "r²SCAN, with Bader's analysis of the density", "program": "our DFT code", "known_error": "In our tests on over 100 crystals, our DFT code's and VASP's mean charges of an element differed by 0.01 e in the median, and by about 0.3 e at most, in perchlorates, where our DFT code's match a calculation with all the electrons."}, "notes": ["Sites are numbered by element in the order of the structure's list, and are given only where an element's atoms differ by 0.05 e or more.", "A Bader charge is not an oxidation state: in a salt it's usually smaller, and in an alloy it also counts how the atoms share the space.", "Our own script averages the atoms' charges, and gives any maximum of the density on a bond between two like atoms of a non-metal or metalloid to those atoms."], "values": {"mean_charges_e": {"Li": 0.89, "Nb": 1.47, "Se": -1.08, "S": -1.22}, "charges_of_unlike_sites_e": {"Nb1": 1.52, "Nb2": 1.42}, "mean_basin_volumes_Å3": {"Li": 3.4, "Nb": 13.9, "Se": 25.9, "S": 23.7}}, "structure": {"cell": {"a": 3.406, "c": 13.083}, "sites": [["Li", "1a", 0, 0, 0], ["Li", "1a", 0, 0, 0.4902], ["Nb", "1a", 0, 0, 0.2431], ["Nb", "1a", 0, 0, 0.7324], ["Se", "1b", "1/3", "2/3", 0.8625], ["S", "1b", "1/3", "2/3", 0.6137], ["S", "1c", "2/3", "1/3", 0.1235], ["S", "1c", "2/3", "1/3", 0.3623]], "relaxed_in": "r²SCAN", "starting_structure": "a calculated one from the Open Quantum Materials Database"}, "ground_state": {"method": "r²SCAN", "program": "our DFT code", "energy_above_hull_meV_per_atom": 7, "magnetic_order": "none"}, "notes_on_the_results": {"notes": ["The remaining notes are on the crystal's structure and ground state.", "At its size, the gap in r²SCAN is typically 20 to 40% too narrow, by our tests, and can be under half the real one."]}, "run_times": {"this_property": ["Our DFT code, r²SCAN single point with Bader charges (8 atoms, 363 k-points): 18 s on 4 vCPUs (Intel Xeon)."]}}